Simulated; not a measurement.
{"formula": "Cs5NiAs2", "space_group": "Cmcm", "property": "Bader charges", "method": {"name": "r²SCAN+rVV10, with Bader's analysis of the density", "program": "our DFT code", "known_error": "In our tests on over 100 crystals, our DFT code's and VASP's mean charges of an element differed by 0.01 e in the median, and by about 0.3 e at most, in perchlorates, where our DFT code's match a calculation with all the electrons."}, "notes": ["A Bader charge is not an oxidation state: in a salt it's usually smaller, and in an alloy it also counts how the atoms share the space.", "Our own script averages the atoms' charges, and gives any maximum of the density on a bond between two like atoms of a non-metal or metalloid to those atoms.", "Electrons between the atoms, as in an electride, count as an atom's unless the density has a maximum there.", "The remaining notes are on the crystal's structure and ground state.", "r²SCAN+rVV10 can give a metal moments that are too large, or that the real one lacks, and can choose the wrong order."], "caution": "The crystal's structure or ground state is in some doubt; see the notes after the results.", "values": {"mean_charges_e": {"Cs": 0.64, "Ni": -0.25, "As": -1.48}, "mean_basin_volumes_Å3": {"Cs": 41.2, "Ni": 25.0, "As": 46.0}}, "structure": {"cell": {"a": 6.166, "b": 10.703, "c": 19.567}, "sites": [["Cs", "4c", 0, 0.1571, 0.25], ["Cs", "8f", 0, 0.1672, 0.0507], ["Cs", "8f", 0, 0.4954, 0.1509], ["Ni", "4c", 0, 0.8239, 0.25], ["As", "8f", 0, 0.1716, 0.633]], "relaxed_in": "r²SCAN+rVV10", "starting_structure": "a calculated one, made by putting other elements into a structure from the Materials Project or the Crystallography Open Database and relaxing it with the learned potential PET-OMat"}, "ground_state": {"method": "r²SCAN+rVV10", "program": "our DFT code", "energy_above_hull_meV_per_atom": 43, "magnetic_order": "antiferromagnetic", "kind_of_order_is_decided_in_this_method": false}, "notes_on_the_results": {"notes": ["The remaining notes are on the crystal's structure and ground state.", "The crystal's relaxation began in space group P6_3/mmc with 16 atoms in the primitive cell, and didn't keep that symmetry.", "The magnetic order is undecided, since the lowest states are too close to rank with confidence.", "Against the structure on which the magnetic orders were first compared, the lowest one's relaxation shifts atoms by up to 0.10 Å.", "The ground state's bands, in r²SCAN+rVV10, touch or overlap only slightly, and that functional can close a real gap."]}, "run_times": {"this_property": ["Our DFT code, r²SCAN+rVV10 single point with Bader charges (32 atoms, 96 k-points, spin-polarised): 13 min on 16 vCPUs (Intel Xeon)."]}}